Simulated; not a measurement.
{"formula": "MnPt6Sb", "space_group": "P4/mmm", "property": "magnetic ground state among collinear orders", "method": {"name": "r²SCAN", "program": "dft", "known_error": "On metals of V to Ni other than oxides and halides in our tests, it told rightly whether a magnet has a net moment or is an antiferromagnet in 82 of 96, made strong magnets' net moments 14% too large on average, and gave moments to 13 of 22 that have no magnetic order. Its competing phases and elements may have used one too. Put on one zero, their energies agreed within 0.13 meV per atom in nine of ten, but about one magnetic run in fifty ended in another state."}, "notes": ["The moments are spins alone, and a site's is that within a sphere whose radius is about 0.4 of its atom's shortest bond.", "A label such as Pt1 counts that element's sites, in the structure's order.", "The values with spin–orbit coupling rest on a further run, with no atom moved and the spins started along c. All the others leave it out.", "r²SCAN can give a metal moments that are too large, or that the real one lacks, and can choose the wrong order."], "caution": "Some of these results are doubtful; see the notes after them.", "values": {"magnetic_order": "antiferromagnetic", "kind_of_order_is_decided_in_this_method": true, "net_moment_μB_per_formula_unit": 0.0, "site_moments_μB": {"Mn": [4.2, -4.2], "Pt1": [0.24, -0.24], "Pt3": [0.14, -0.14]}, "with_spin_orbit": {"sizes_of_spin_moments_μB": {"Mn": 4.19, "Pt": {"from": 0.0, "to": 0.21}}}, "without_it_on_the_same_k_points": {"sizes_of_spin_moments_μB": {"Mn": 4.2, "Pt": {"from": 0.0, "to": 0.28}}}, "list_of_orders": [{"order": "the ground state's order (spins opposed in none of the Mn–Mn pairs at 3.97 Å, none at 5.61 Å and all at 8.03 Å)", "energy_meV_per_magnetic_atom": -4.8}, {"order": "spins opposed in half of the Mn–Mn pairs at 3.97 Å, all at 5.61 Å and all at 8.03 Å", "energy_meV_per_magnetic_atom": -4.5}, {"order": "parallel spins", "energy_meV_per_magnetic_atom": 0}, {"order": "spins opposed in half of the Mn–Mn pairs at 3.97 Å, all at 5.61 Å and none at 8.03 Å", "energy_meV_per_magnetic_atom": 0.3}, {"order": "spins opposed in all of the Mn–Mn pairs at 3.97 Å, none at 5.61 Å and all at 8.03 Å", "energy_meV_per_magnetic_atom": 37}]}, "structure": {"cell": {"a": 3.97, "c": 8.013}, "sites": [["Mn", "1a", 0, 0, 0], ["Pt", "1c", 0.5, 0.5, 0], ["Pt", "1d", 0.5, 0.5, 0.5], ["Pt", "4i", 0, 0.5, 0.2407], ["Sb", "1b", 0, 0, 0.5]], "relaxed_in": "r²SCAN", "starting_structure": "a calculated one from the Alexandria database"}, "ground_state": {"method": "r²SCAN", "program": "dft", "energy_above_hull_meV_per_atom": 35}, "notes_on_the_results": {"notes": ["By their coarse meshes of k-points, the list's energies can be several meV off.", "Spins are parallel out to 7.94 Å, and opposed in all of the Mn–Mn pairs at 8.01 Å and in none at 8.88 Å. The spins form alternating (001) layers, 8.0 Å apart.", "This is the lowest state found from eight collinear starts. The list's distances and energies, per Mn, are from rougher runs with fewer k-points, on the structure relaxed from parallel spins. With the two compared states relaxed and with the full k-points, this state lies 7.6 meV per Mn below parallel spins. The list leaves out further states, from +4.4 up."]}}